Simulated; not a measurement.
{"formula": "LiOH", "space_group": "P4/nmm", "property": "relaxed structure and ground state", "method": {"name": "PBE+D3", "program": "dft", "in_general": "The crystal is relaxed with density functional theory in a plane-wave PAW code, using PBE+D3, with spin. That is PBE, a GGA functional, with the D3(BJ) correction for dispersion forces. DFT starts from a learned potential's guess (PET-MAD or PET-OMat) where that lies near the starting structure, and from the starting structure too where the guess goes far. A few collinear magnetic orders are tried wherever a moment survives, and the relaxation keeps the starting symmetry unless such an order lowers it. All this is at 0 K, for perfectly ordered crystals, without zero-point energy, spin–orbit coupling or a Hubbard U."}, "structure": {"origin_choice": 2, "cell": {"a": 3.512, "c": 4.095}, "sites": [["Li", "2a", 0.75, 0.25, 0], ["O", "2c", 0.25, 0.25, 0.2051], ["H", "2c", 0.25, 0.25, 0.4413]], "relaxed_in": "PBE+D3", "starting_structure": "a measured one from the Crystallography Open Database", "before_relaxation": {"space_group": "P4/nmm", "origin_choice": 2, "cell": {"a": 3.546, "c": 4.334}, "sites": [["Li", "2a", 0.75, 0.25, 0], ["O", "2c", 0.25, 0.25, 0.1941], ["H", "2c", 0.25, 0.25, 0.4072]]}}, "values": {"volume_Å3_per_atom": 8.42, "density_g_per_cm3": 1.57, "formation_energy_eV_per_atom": -1.608, "band_gap_eV": 4.36, "least_direct_gap_eV": 4.36, "magnetic_order": "none"}, "measured": ["Measured at an unlisted temperature: a = 3.546 Å and c = 4.334 Å (Wyckoff, Crystal Structures, volume 1, 1963; COD 9008958). The relaxed volume is 7.3% smaller. In the measured cell, the relaxed fractional coordinates put every atom but H within 0.05 Å of its measured place, and every H within 0.15 Å. A measured place of H is often rough, above all where it was found with X-rays, which hardly see H and put it too near the atom that it is bonded to."], "notes_on_the_results": {"notes": ["Relaxed LiOH: space group P4/nmm, 6 atoms in the primitive cell, 8.42 Å³ per atom, 1.57 g/cm³", "Neighbours: Li has 4 O at 1.95 Å [LiO₄, with angles of 101 and 129°]. O has 1 H at 0.97 Å and 4 Li at 1.95 Å. H has 1 O at 0.97 Å, and faces 4 O at 2.87 Å (O–H···O 120°, beyond van der Waals contact). The shortest Li–Li distance is 2.48 Å.", "The strongest bonds, judged by their lengths, form layers, and the shortest contact between those is H–H at 2.53 Å. Between atoms other than H it is O–O at 3.46 Å.", "Formation energy: −1.608 eV per atom, from bcc Li (space group Im-3m), O₂ molecules and H₂ molecules.", "Magnetism: no moments survive from a start with parallel spins.", "Band gap (PBE+D3): 4.36 eV, direct, at Γ."]}, "run_times": {"this_calculation": ["PBE+D3 single point (6 atoms, 192 k-points, spin-polarised): 2 s on 4 vCPUs (AMD EPYC).", "PBE+D3 relaxation, 2 runs (6 atoms): 9 s (720 k-points, 2 steps) and 12 s (192 k-points, 8 steps) on 4 vCPUs (Intel Xeon).", "PBE+D3 single point with band energies, 2 runs (6 atoms, 192 k-points): 2 s (bands at 123 k-points) and 2 s (bands at 3 k-points) on 4 vCPUs (AMD EPYC).", "s-dftd3, D3 dispersion energies at several volumes (6 atoms): 2 s on 4 vCPUs (AMD EPYC).", "Together these used 1.9 vCPU-minutes."]}}